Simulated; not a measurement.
{"step": "cyclo[CH2CH2CH2CHCH]* → cyclo[CH2CH2CHCHCH]* + H*", "face": "CoSi₂(111)", "about": "Part of a network of reactions for the thermal atomic layer deposition of CoSi2 on itself. The slab was cut from the crystal at rev-vdW-DF2's lattice (a = 5.349 Å), and is 10.7 Å thick, with its lowest 50% of atoms held and Si outermost. In rev-vdW-DF2 it had the lowest surface energy of 18 endings of 9 low-index faces that aren't polar, each in its smallest cell, at chemical potentials midway between those of the film's equilibria with its two neighbouring solids. In rev-vdW-DF2's tests of this slab with Cl, CO and an adatom, a finer k-mesh than the energies' moved an energy of adsorption by up to 0.02 eV (1.6%), a wider cell (where the site was the same) by 0.01 eV (1.2%), and more held layers by 0.09 eV (7.5%), where the percentages are of those energies' mean size.", "method": "Plane-wave PAW DFT in our DFT code. rev-vdW-DF2 made the structures and vibrations, from starts that learned potentials proposed, and r²SCAN+rVV10, optB88-vdW and RPBE are single points on those structures. optB88-vdW is close kin to rev-vdW-DF2, so their agreement shows little, and RPBE has no dispersion, so it binds large fragments too weakly. A star marks what is adsorbed. Each fragment is alone in its cell on a clean face, where a film that grows is crowded and rough. Energies are electronic, with no zero-point energy unless they say so. The slab is Co36Si72, with its lowest 54 atoms held, in a cell of 1.12 nm² by 27.5 Å, with a dipole correction. Its k-mesh is 2×2 shifted for structures and 3×3 shifted for energies, which are extrapolated from a Gaussian smearing of 0.2 eV. Each energy had a search for lower electronic states. rev-vdW-DF2's also tested for a magnet, and the other methods have spin only where it found one. Wavenumbers are with the slab held still, so by the reduced mass the stretch of a bond to one of its atoms is too low, by up to about half where that atom is much the lighter. Reactants and products are each at their lowest found, and apart, from runs that aren't among those timed here. Free molecules and solids were relaxed in rev-vdW-DF2 too, in cells and meshes of their own, and each method has one cutoff for them and the slab. Atoms count as bonded within 1.22 times the sum of their covalent radii plus 0.1 Å, and hollows of different stacking aren't told apart.", "search": "The learned potential PET-MAD began 18 scans and 40 guesses with the bonds half made, and refined the lowest, which it also tried at 24 other places. Another learned potential climbed from 32 copies of the lowest tops. DFT tried 4 of the lowest paths, and a lower one may exist. Moves between sites and conformers are taken to be faster than the step. One calculator jumped between all these structures, which is the likely cause of any warning on its trajectory's energy.", "known_errors": ["Against 15 barriers of small molecules on Ru, Rh, Ir and NiAl, derived from measurements (three are those of functionals that match molecular beams, one of them RPBE), the mean absolute error was 0.41 eV (46% of the mean size) in rev-vdW-DF2, 0.50 (55%) in r²SCAN+rVV10, 0.35 (39%) in optB88-vdW and 0.16 (18%) in RPBE. On average rev-vdW-DF2 put the 7 from the gas 0.56 eV (77%) too low, the 5 splittings on the surface 0.29 eV (31%) too low and the 3 recombinations 0.28 eV (22%) too high. In rev-vdW-DF2, 29 differences between them of over 0.2 eV (0.87 on average) were 58% off, and 86% had the right sign. So rev-vdW-DF2 missed our pass mark (0.2 eV and 25%, with differences under 50% off and 85% right in sign). RPBE met it. Trends between faces are barely tested. No measured case had a halogen, a precursor or a large ligand, or was on Mo or a silicide.", "A random 162 steps were searched again on PET-MAD alone, about three times as hard and from another seed. In rev-vdW-DF2 its top was over 0.1 eV lower (about 14% of a typical barrier) in 24, and that much higher in 11. Only 10 of the lower ones were converged saddles that lead to the products, and those were at most 0.5 eV lower.", "As a test of the program alone, VASP made r²SCAN+rVV10 single points on the same structures for 1099 steps of smaller fragments without spin. Its barriers differed from our DFT code's by a mean 0.004 eV (0.6% of their mean size), and by at most 0.03."], "outcome": "The top is a saddle that was converged on DFT's forces, with a negative curvature along its mode. DFT relaxations from its two sides gave the structures before and after it. Those could stop at 0.05 eV/Å, so either may be a shelf and no true minimum.", "top_above_the_reactants_eV": {"rev-vdW-DF2": 0.74, "r²SCAN+rVV10": 0.89, "optB88-vdW": 0.76, "RPBE": 0.78, "range": "0.15 eV, 19% of their mean size (0.15 eV without RPBE)"}, "top_above_the_free_molecule_eV": {"rev-vdW-DF2": -0.03, "r²SCAN+rVV10": -0.18, "optB88-vdW": 0.01, "RPBE": 1.02, "range": "1.20 eV, 387% of their mean size (0.19 eV without RPBE)", "signs": "differ, but only by RPBE's"}, "reaction_energy_eV": {"rev-vdW-DF2": 0.04, "r²SCAN+rVV10": -0.06, "optB88-vdW": 0.18, "RPBE": 0.22, "range": "0.28 eV, 224% of their mean size (0.24 eV without RPBE)", "signs": "differ"}, "rates": {"about": "By transition-state theory, at kT/h over the highest in free energy of the top and the two sides, with no tunnelling, diffusion or count of equivalent paths. Where two fragments meet, a constant is per site, and is to be multiplied by both coverages. The adsorbate's atoms vibrate harmonically on a rigid slab, with imaginary modes and those under 50 cm⁻¹ raised to that, which understates the entropy of what is loosely bound.", "°C": [200, 300, 400], "forward": {"rev-vdW-DF2_zero_point_change_to_the_top_eV": -0.19, "rev-vdW-DF2_prefactor_over_the_top_at_300_°C_per_s": "1.7e+13", "log10_rate_constant_per_s": {"rev-vdW-DF2": [7.3, 8.4, 9.2], "r²SCAN+rVV10": [5.7, 7.1, 8.1], "optB88-vdW": [7.1, 8.2, 9.1], "RPBE": [6.9, 8.1, 8.9], "range": [1.6, 1.3, 1.1], "range_without_RPBE": [1.6, 1.3, 1.1]}}, "backward": {"rev-vdW-DF2_zero_point_change_to_the_top_eV": -0.05, "rev-vdW-DF2_prefactor_over_the_top_at_300_°C_per_s": "2.8e+13", "log10_rate_constant_per_s": {"rev-vdW-DF2": [6.5, 7.8, 8.7], "r²SCAN+rVV10": [3.8, 5.5, 6.8], "optB88-vdW": [7.8, 8.8, 9.6], "RPBE": [7.9, 9.0, 9.7], "range": [4.1, 3.5, 2.9], "range_without_RPBE": [4.0, 3.3, 2.8]}}, "from_the_gas": {"about": "Of an ideal gas that is trapped at every collision, and then either leaves or takes this step, on 15 sites a nm².", "collisions_per_site_and_s_at_10_Pa": [9800.0, 8900.0, 8200.0], "log10_chance_per_collision": {"rev-vdW-DF2": [-3.2, -3.3, -3.4], "r²SCAN+rVV10": [-1.7, -2.1, -2.3], "optB88-vdW": [-3.6, -3.7, -3.7], "RPBE": [-14.4, -12.6, -11.3], "range": [12.7, 10.5, 9.0], "range_without_RPBE": [1.9, 1.6, 1.4]}}}, "in_rev-vdW-DF2": {"apart": {"cyclo[CH2CH2CH2CHCH]*": "C to 1 Si (×2)", "cyclo[CH2CH2CHCHCH]*": "C to 1 Co; C to 1 Si; C to 1 Co and 1 Si", "H*": "H to 1 Co and 1 Si"}, "along_the_path": {"before": {"eV_against_the_top_on_the_structures_mesh": -0.5, "parting_C11–H12_Å": 1.11, "bonded": "no bond to the slab"}, "top": {"eV_against_the_top_on_the_structures_mesh": 0.0, "parting_C11–H12_Å": 1.45, "bonded": "C to 1 Si"}, "after": {"eV_against_the_top_on_the_structures_mesh": -0.62, "parting_C11–H12_Å": 2.7, "bonded": "C to 1 Si; H to 1 Co and 1 Si"}}, "at_the_top": {"bonds_to_the_slab_Å": {"C3–Si(s)": [2.05]}, "own_bonds_Å": {"C1–C3": 1.45, "C3–C5": 1.54, "C5–C8": 1.55, "C1–C11": 1.4, "C8–C11": 1.52}, "bader_charge_e": -0.4, "bader_charges_e": {"C1": -0.04, "C3": -0.45, "C5": 0.04, "C8": 0.04, "C11": -0.08}, "work_function_eV": {"clean": 5.15, "with_it": 4.45}, "largest_move_of_a_slab_atom_Å": 0.1, "wavenumbers_cm-1": "985i 67 80 106 181 203 226 327 477 648 714 776 804 858 871 900 939 963 995 1017 1039 1053 1088 1146 1200 1210 1249 1262 1339 1412 1437 1449 2893 2940 2961 2977 2997 3061 3098", "structure_Å": "C1 0.00 0.00 2.49; H2 -0.13 -1.08 2.42; C3 1.21 0.70 2.13; H4 2.17 0.18 2.30; C5 1.06 2.12 2.71; H6 1.67 2.20 3.62; H7 1.41 2.91 2.02; C8 -0.45 2.26 3.03; H9 -0.92 3.10 2.48; H10 -0.63 2.45 4.11; C11 -1.04 0.92 2.64; H12 -1.29 1.18 1.24; H13 -2.04 0.62 2.98; Si(s) 1.15 0.75 0.08"}}, "notes": ["In RPBE the reactant lies above the free molecule at this structure, so that method's rates here mean little.", "No barrier was sought between the gas and its adsorbed state."], "run_times": ["a search for a fragment's poses with the learned potential PET-MAD (121 atoms): 643 s on 16 vCPUs (AMD EPYC).", "a search for a step's saddles with the learned potential PET-MAD (121 atoms): 2,456 s on 16 vCPUs (AMD EPYC).", "rev-vdW-DF2 search for a saddle and its ends in our DFT code, with the learned potential PET-MAD choosing the steps, 2 runs (121 atoms): 580 to 1,469 s each on 16 vCPUs (AMD EPYC, Intel Xeon).", "rev-vdW-DF2 relaxation of a slab in our DFT code (108 atoms): 32 s on 16 vCPUs (AMD EPYC).", "rev-vdW-DF2 single point on a slab in our DFT code, with a search for lower electronic states, 3 runs (108 to 121 atoms): 19 to 297 s each on 16 vCPUs (AMD EPYC).", "r²SCAN+rVV10 single point on a slab in our DFT code, with a search for lower electronic states, 2 runs (108 to 121 atoms): 115 to 271 s each on 16 vCPUs (AMD EPYC).", "optB88-vdW single point on a slab in our DFT code, with a search for lower electronic states, 2 runs (108 to 121 atoms): 45 to 90 s each on 16 vCPUs (AMD EPYC).", "RPBE single point on a slab in our DFT code, with a search for lower electronic states, 2 runs (108 to 121 atoms): 34 to 62 s each on 16 vCPUs (AMD EPYC).", "searches for saddles and their ends with a learned potential, and not DFT (121 atoms): 26 s on one shared H100.", "rev-vdW-DF2 force constants of an adsorbate by finite differences in our DFT code, 3 runs (121 atoms): 576 to 1,079 s each on 16 vCPUs (AMD EPYC, Intel Xeon)."]}